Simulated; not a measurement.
{"material": "amorphous Zr₅₈Hf₂₇La₁₅ oxynitride with 28% N", "nominal_atomic_percent": {"Hf": 10.04, "La": 5.58, "N": 17.59, "O": 45.22, "Zr": 21.57}, "how_its_cells_were_made": "The learned potential PET-MAD-S 1.6 cooled 6 melts of about 100 atoms (starting temperature 4200 to 4500 K) at 91 to 290 K/ps, with its pressure corrected to DFT's, to 45% of their starting temperature, and then to 300 K in a few ps. VASP, in r²SCAN+rVV10 without spin, then relaxed each glass's atoms and volume at 0 K. Springs kept the hot anions from pairing. So fast a quench leaves more disorder than a real glass has, and the composition may really crystallise or unmix.", "cell": "Number 2 of 6. One cell's values scatter about the glass's.", "atoms_in_the_cell": {"Hf": 10, "La": 5, "N": 17, "O": 44, "Zr": 21}, "structure": {"method": "A learned potential's quench, last relaxed in r²SCAN+rVV10 by our DFT code.", "cubic_cell_side_angstrom": 10.874, "positions_angstrom": {"Hf": [[4.72, 0.75, 4.45], [7.09, 5.75, 4.68], [3.91, 0.57, 9.02], [5.6, 3.13, 9.89], [9.24, 8.89, 1.62], [7.43, 3.01, 2.25], [4.68, 8.69, 3.3], [10.11, 1.42, 2.31], [5.12, 7.89, 6.22], [7.72, 9.28, 5.04]], "La": [[1.43, 3.27, 0.14], [4.22, 4.71, 1.95], [2.04, 7.71, 1.13], [4.6, 3.69, 6.17], [10.59, 6.85, 9.45]], "N": [[4.01, 7.53, 8.03], [4.87, 9.47, 1.3], [0.49, 5.16, 4.31], [7.6, 9.54, 2.85], [3.39, 8.16, 5.15], [3.38, 10.37, 3.45], [5.49, 10.1, 9.17], [6.91, 8.36, 7.07], [0.97, 7.89, 3.21], [3.17, 1.99, 5.08], [8.32, 2.81, 6.56], [8.21, 1.43, 1.1], [8.38, 5.56, 9.4], [8.38, 0.1, 5.87], [8.73, 4.34, 1.54], [10.52, 5.24, 7.44], [5.54, 4.8, 8.61]], "O": [[0.51, 1.2, 4.04], [2.91, 2.55, 2.11], [2.9, 4.84, 7.16], [2.84, 9.45, 9.97], [5.9, 1.76, 5.68], [5.58, 1.23, 2.67], [9.18, 8.37, 8.49], [6.25, 7.49, 4.22], [10.71, 0.87, 6.96], [3.16, 4.67, 4.08], [8.19, 0.18, 8.53], [0.02, 8.73, 0.26], [8.79, 2.33, 3.62], [9.09, 6.92, 1.2], [5.13, 1.99, 8.2], [3.89, 6.63, 10.83], [0.81, 8.8, 8.32], [0.92, 5.63, 1.1], [10.29, 10.29, 2.64], [8.12, 9.66, 0.16], [6.26, 4.3, 3.6], [0.74, 2.94, 5.9], [6.55, 7.48, 9.91], [8.89, 6.18, 3.95], [10.86, 1.29, 0.44], [1.09, 9.92, 5.79], [3.7, 6.97, 2.73], [2.27, 2.11, 8.07], [5.03, 1.34, 0.01], [1.16, 7.12, 6.14], [3.19, 10.56, 7.3], [8.12, 5.61, 6.5], [6.25, 4.12, 0.77], [1.8, 10.31, 1.53], [7.58, 2.61, 9.21], [10.43, 10.85, 9.24], [10.37, 3.01, 9.17], [1.61, 5.14, 9.39], [5.61, 5.92, 6.15], [2.53, 1.06, 10.5], [0.29, 3.26, 2.35], [9.47, 8.38, 5.69], [5.6, 9.8, 5.01], [3.77, 3.89, 10.48]], "Zr": [[6.83, 6.32, 8.07], [3.58, 0.62, 1.48], [9.61, 1.72, 5.47], [4.65, 8.54, 10.18], [10.32, 5.37, 2.48], [1.22, 3.93, 7.69], [9.17, 1.4, 10.0], [1.83, 1.04, 6.37], [2.34, 8.58, 7.01], [1.29, 9.88, 3.65], [3.64, 5.62, 9.03], [1.64, 3.23, 4.0], [7.09, 1.4, 7.27], [1.04, 10.4, 10.43], [8.95, 4.06, 8.06], [10.13, 9.8, 7.27], [6.71, 10.65, 1.4], [10.18, 6.32, 5.69], [2.19, 6.61, 4.37], [7.7, 5.68, 0.38], [7.38, 9.25, 8.96]]}}, "density": {"method": "The volume that VASP's r²SCAN+rVV10 gave after the learned potential's quench.", "known_error": "It was 4% from the measured density (root mean square) in 45 oxide glasses and dense films.", "g_per_cm3": 6.89}, "thermal_conductivity": {"method": "Calculated by the harmonic theory of Allen and Feldman, in r²SCAN+rVV10 without spin, by our plane-wave PAW DFT code. That relaxed the cell's atoms again at its volume, to 0.003 eV/Å, and found its force constants by perturbation theory, at 500 eV and Γ. They were interpolated to 4×4×4 wavevectors, with the long-ranged forces of the Born charges. A mode's diffusivity sums its couplings to the others by the heat flux, and we gave that sum's delta function a Gaussian's standard deviation of 1.1 meV, which is four spacings of the lower half of the modes. The modes have Bose–Einstein statistics, and the structure is frozen at every temperature. Anharmonicity, the long free paths of sound waves, any electrons' heat and a film's interfaces are left out.", "known_error": "It usually reads low, and it failed its check on films. For about 55 bulk oxide glasses at room temperature, it gave a median 0.8 of the measured value, and 0.65 to 1.1 for eight in ten. About a quarter of those were measured as diffusivities, which we multiplied by our own heat capacities. For 19 oxide and nitride films the median was 0.8 too, but that range was 0.5 to 1.6, and it predicted the changes between one laboratory's films no better than assuming none. In–Zn and In–Ga–Zn oxides read 0.45 to 0.75, and no oxide of Hf or Zr could be checked. Other temperatures are nearly unchecked, and the cold values can be much lower still, as Si₃N₄'s was at 100 K.", "cautions": ["Some of these results are doubtful; see the notes after them."], "at_300_k_w_per_m_k": 0.856, "along_x_y_and_z_at_300_k_w_per_m_k": [0.887, 0.885, 0.796], "by_temperature_w_per_m_k": {"100 K": 0.424, "150 K": 0.59, "200 K": 0.711, "250 K": 0.796, "300 K": 0.856, "400 K": 0.929, "500 K": 0.969, "600 K": 0.992}, "notes_on_the_results": {"cautions": ["In this cell, the Bragg reflections are near or over our limit for a glass, so there may be some crystalline order."]}}, "dielectric_response": {"method": "Perturbation theory in r²SCAN+rVV10 by our DFT code, on a shifted 2×2×2 mesh, with the ions' part from the harmonic modes at Γ. One soft mode can dominate that part in a cell.", "known_error": "These weren't themselves checked against measurements. In 356 oxide cells both constants were a median 2% above those of a method in VASP, whose static constant erred by about 25% against measured oxides. That one was 1.6 to 1.8 times too high for five of nine films with much La or Zr, and only 0.4 to 0.6 of the four highest measured constants, those of Nb₂O₅, SrTa₂O₆, LaLuO₃ and a bismuth borate.", "electronic_dielectric_constant": 5.58, "static_dielectric_constant": 28.1, "mean_born_charges_e": {"Hf": 5.02, "La": 4.35, "N": -3.39, "O": -2.72, "Zr": 5.03}}, "notes_on_the_results": {"remarks": ["1 of the 6 melts showed Bragg peaks at first, and ended amorphous only when cooled again, faster."]}, "run_times": ["r²SCAN+rVV10 relaxation, perturbation theory with a field and Allen–Feldman sums in our DFT code (97 atoms): 662 s on 16 vCPUs (AMD EPYC)."]}